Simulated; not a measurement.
{"formula": "PdAlPaO6", "space_group": "P312", "property": "orbital make-up of the electronic states", "method": {"name": "r²SCAN, with Löwdin's projections of the states", "program": "our DFT code", "known_error": "In our tests on 61 crystals, our DFT code and VASP agreed within 0.05 eV on a centre and 1 point on a share nine times in ten, but another choice of orbitals often changes a share by 10 to 60% of itself, and typically moves a centre by 0.1 eV, or by 0.3 for an early metal's d and 0.7 for a metal's p."}, "notes": ["Our DFT code projects the states on free atoms' orbitals, made orthogonal by Löwdin's method, and our own script averages over energy, so counts and shares are approximate.", "A shell's centre is the mean energy of the middle 80% of its filled states, over all its element's atoms, and its marks are the means around their 10% and 90% points. Its count includes its share of the bonds, so a formally empty shell has one too.", "What a shell has below the lowest energy that is counted, as in the 2s bands of N, O and F, is left out, so its count can be short.", "Energies are from the valence-band top, and states are counted down to −12 eV. A shell may have gaps between its marks, so its centre is a mean and needn't be a level. Weight in a distant band can pull a mark far out, and the centre too.", "In reality the 5f states of Pa are much changed by spin–orbit coupling and by correlation, which are left out, so their figures are only a rough guide.", "The shares of the highest filled and the lowest empty state are means over any states that are degenerate with them. Those within 0.3 eV can differ, since a flatter band nearby can outweigh that state.", "The rest of the states lies in shells that aren't named, such as most elements' outer s, or in no orbital, as between the atoms. Most metals' empty p shells aren't projected on, so their neighbours' counts and shares take in part of that weight.", "The d shell of Pa is wide enough to take in part of the neighbours' states, so its weight in the filled states can be too high.", "The remaining notes are on the crystal's structure and ground state.", "Few compounds of Pa have been made, so a missing competing phase is likelier than usual.", "Where empty 5f levels set the gap, that in r²SCAN can be far narrower than a hybrid functional's, and we haven't tested it against measurement."], "values": {"filled_shells": {"Pd 4d": {"electrons_per_atom": 7.8, "centre_eV": -3.65, "lower_mark_eV": -5.9, "upper_mark_eV": -0.5}, "Al 3p": {"electrons_per_atom": 0.6, "centre_eV": -4.09, "lower_mark_eV": -5.9, "upper_mark_eV": -1.5}, "Pa 6d": {"electrons_per_atom": 1.5, "centre_eV": -3.66, "lower_mark_eV": -5.9, "upper_mark_eV": -1.2}, "Pa 5f": {"electrons_per_atom": 1.4, "centre_eV": -2.15, "lower_mark_eV": -4.6, "upper_mark_eV": -0.5}, "O 2p": {"electrons_per_atom": 4.8, "centre_eV": -2.74, "lower_mark_eV": -5.5, "upper_mark_eV": -0.7}}, "shares_within_0.3_eV_of_the_valence_band_top_percent": {"O 2p": 68, "Pd 4d": 25, "Pa 5f": 4, "Pa 6d": 2, "the rest": 2}, "shares_within_0.3_eV_of_the_conduction_band_bottom_percent": {"Pd 4d": 35, "O 2p": 32, "Pa 5f": 23, "Pa 6d": 4, "the rest": 7}, "shares_of_the_highest_filled_state_percent": {"O 2p": 71, "Pd 4d": 24, "Pa 5f": 3, "Pa 6d": 1, "the rest": 1}, "shares_of_the_lowest_empty_state_percent": {"Pa 5f": 36, "Pd 4d": 32, "O 2p": 27, "Pa 6d": 1, "the rest": 5}}, "structure": {"cell": {"a": 5.01, "c": 4.754}, "sites": [["Pd", "1a", 0, 0, 0], ["Al", "1c", "1/3", "2/3", 0], ["Pa", "1f", "2/3", "1/3", 0.5], ["O", "6l", 0.0252, 0.3465, 0.2246]], "relaxed_in": "r²SCAN", "starting_structure": "a calculated one from the Alexandria database"}, "ground_state": {"method": "r²SCAN", "program": "our DFT code", "energy_above_hull_meV_per_atom": 1, "magnetic_order": "none"}, "run_times": {"this_property": ["Our DFT code, r²SCAN single point with density of states (9 atoms, 6×6×6 k-mesh, 2,028-point k-mesh for the density of states): 20 s on 16 vCPUs (Intel Xeon)."]}}